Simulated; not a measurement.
{"fragment": "H2O", "formula": "H2O", "face": "C49-TiSi₂(021)", "about": "Part of a network of reactions for the thermal atomic layer deposition of TiSi2 on itself. The slab was cut from the crystal at rev-vdW-DF2's lattice (a = 3.537, b = 13.585, c = 3.572 Å), and is 8.6 Å thick, with its lowest 56% of atoms held and Si outermost. In rev-vdW-DF2 it had the lowest surface energy, by only 0.1%, of 34 endings of 9 low-index faces that aren't polar, each in its smallest cell, at chemical potentials midway between those of the film's equilibria with its two neighbouring solids. In rev-vdW-DF2's tests of this slab with Cl, CO and an adatom, a finer k-mesh than the energies' moved an energy of adsorption by up to 0.010 eV (0.7%), a wider cell (where the site was the same) by 0.01 eV (0.8%), and more held layers by 0.04 eV (3.3%), where the percentages are of those energies' mean size. By rev-vdW-DF2's static energies this ending would take up more Si even at the film's Si-poor limit, so a lone fragment here binds to a face that would probably be partly covered. The solid TiSi2 of a cycle's reactions is the usual form, against which this one's static energy is -0.015 eV an atom in rev-vdW-DF2. The film is taken to be this form of the crystal, though it may grow in another, or be amorphous.", "method": "Plane-wave PAW DFT. rev-vdW-DF2 made the structures and vibrations, from starts that learned potentials proposed, and r²SCAN+rVV10, optB88-vdW and RPBE are single points on those structures. optB88-vdW is close kin to rev-vdW-DF2, so their agreement shows little, and RPBE has no dispersion, so it binds large fragments too weakly. A star marks what is adsorbed. Each fragment is alone in its cell on a clean face, where a film that grows is crowded and rough. Energies are electronic, with no zero-point energy unless they say so. The slab is Ti30Si60, with its lowest 50 atoms held, in a cell of 1.36 nm² by 25 Å, with a dipole correction. Its k-mesh is 2×2 shifted for structures and 3×3 for energies, which are extrapolated from a Gaussian smearing of 0.2 eV. Each energy had a search for lower electronic states. rev-vdW-DF2's also tested for a magnet, and the other methods have spin only where it found one. Free molecules and solids were relaxed in rev-vdW-DF2 too, in cells and meshes of their own, and each method has one cutoff for them and the slab. Atoms count as bonded within 1.22 times the sum of their covalent radii plus 0.1 Å, and hollows of different stacking aren't told apart. Wavenumbers are with the slab held still, so by the reduced mass the stretch of a bond to one of its atoms is too low, by up to about half where that atom is much the lighter.", "search": "The learned potential PET-MAD relaxed 32 starts, which were made by docking it at random sites. It then tried 16 changes to the lowest. Another learned potential relaxed 96 more starts. DFT relaxed 5 of the proposed structures.", "known_errors": ["Against 9 binding energies of H, O and small molecules on Ru, Rh and Ir, derived from measurements, the mean absolute error was 0.33 eV (29% of the mean size) in rev-vdW-DF2, 0.49 (43%) in r²SCAN+rVV10, 0.33 (29%) in optB88-vdW and 0.29 (25%) in RPBE. In rev-vdW-DF2, all of them were too strong. RPBE's error is mostly that of NH₃ and two alkanes, which it binds too weakly or not at all. In rev-vdW-DF2, 7 differences between them of over 0.2 eV (0.61 on average) were 25% off, and 100% had the right sign. So rev-vdW-DF2 missed our pass mark (0.2 eV and 25%, with differences under 50% off and 85% right in sign). Trends between faces are barely tested. No measured case had a halogen, a precursor or a large ligand, or was on Mo or a compound.", "A random 75 early fragments were searched again, about three times as hard and from another seed. In rev-vdW-DF2 that found a state over 0.1 eV lower (3% of a mean formation energy) in 6 of them, by at most 0.8 eV. The larger ones among them had had about 50 to 65 starts on PET-MAD, where later ones have 112."], "adsorption_energy_eV": {"reaction": "H2O(g) → H2O*", "rev-vdW-DF2": -0.4, "r²SCAN+rVV10": -0.45, "optB88-vdW": -0.39, "RPBE": 0.0, "range": "0.45 eV, 145% of their mean size (0.06 eV without RPBE)", "signs": "too near zero to tell"}, "desorption": {"about": "Whole, by detailed balance with an ideal gas, assuming that every collision sticks with no barrier, on 15 sites a nm². It may react sooner. The adsorbate's atoms vibrate harmonically on a rigid slab, with imaginary modes and those under 50 cm⁻¹ raised to that, which understates the entropy of what is loosely bound.", "°C": [200, 300, 400], "rev-vdW-DF2_zero_point_change_on_adsorbing_eV": 0.08, "free_energy_of_adsorption_at_10_Pa_eV": {"rev-vdW-DF2": [0.69, 0.9, 1.11], "r²SCAN+rVV10": [0.63, 0.84, 1.05], "optB88-vdW": [0.69, 0.9, 1.11]}, "log10_rate_constant_per_s": {"rev-vdW-DF2": [11.6, 12.1, 12.5], "r²SCAN+rVV10": [11.0, 11.7, 12.1], "optB88-vdW": [11.6, 12.2, 12.5], "range": [0.6, 0.5, 0.4]}, "unbound_at_this_structure_or_too_weakly_bound_for_a_rate_in": ["RPBE"]}, "in_rev-vdW-DF2": {"bonded": "O to 1 Ti", "bonds_to_the_slab_Å": {"O1–Ti(s)": [2.37]}, "own_bonds_Å": {"O1–H2": 0.98, "O1–H3": 0.98}, "bader_charge_e": -0.04, "bader_charges_e": {"O1": -1.16, "H2": 0.56, "H3": 0.56}, "work_function_eV": {"clean": 4.95, "with_it": 4.66}, "d_band_centre_of_the_bonded_atoms_when_clean_eV": 1.01, "largest_move_of_a_slab_atom_Å": 0.19, "wavenumbers_cm-1": "61 126 167 202 512 560 1545 3524 3610", "poses_and_their_eV_above_it_on_the_structures_mesh": [["O to 1 Ti", 0.0], ["O to 1 Si", 0.12], ["O to 1 Ti", 0.18]], "structure_Å": "O1 0.00 0.00 1.47; H2 -0.96 -0.02 1.68; H3 0.31 -0.91 1.67; Ti(s) 0.14 0.20 -0.89"}, "run_times": ["a search for a fragment's poses with the learned potential PET-MAD (93 atoms): 160 s on 16 vCPUs (AMD EPYC).", "relaxations with a learned potential, and not DFT (93 atoms): 14 s on one shared H100.", "rev-vdW-DF2 relaxation of a slab, 6 runs (90 to 93 atoms): 52 to 466 s each on 16 vCPUs (AMD EPYC, Intel Xeon).", "rev-vdW-DF2 single point on a slab, with a search for lower electronic states, 3 runs (90 to 93 atoms): 31 to 283 s each on 16 vCPUs (AMD EPYC, Intel Xeon).", "r²SCAN+rVV10 single point on a slab, with a search for lower electronic states, 2 runs (90 to 93 atoms): 119 to 250 s each on 16 vCPUs (AMD EPYC, Intel Xeon).", "optB88-vdW single point on a slab, with a search for lower electronic states, 2 runs (90 to 93 atoms): 33 to 50 s each on 16 vCPUs (AMD EPYC).", "RPBE single point on a slab, with a search for lower electronic states, 2 runs (90 to 93 atoms): 27 to 44 s each on 16 vCPUs (AMD EPYC).", "rev-vdW-DF2 force constants of an adsorbate by finite differences in the DFT code (93 atoms): 256 s on 16 vCPUs (AMD EPYC)."]}